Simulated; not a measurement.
{"formula": "RbSbB2O6", "space_group": "Pmn2_1", "property": "dielectric response", "method": {"name": "r²SCAN perturbation theory, at 0 K", "program": "dft", "known_error": "In our tests against measurements, in r²SCAN, electronic permittivities of main-group and closed-shell compounds were typically 4% too high (65 crystals)."}, "notes": ["The indices and the reflectance, at normal incidence, hold well below the gap and above the vibrations, and the polarisability is by Clausius and Mossotti's relation. A single permittivity is a mean over directions, and the single index and the reflectance follow from the mean electronic permittivity. The principal indices are listed lowest first, and the birefringence is their spread.", "Tensors have x along a and y in the plane of a and b, and a Born tensor is that of the atom at its site's listed position, with a row for each direction of the field. An element's sites are numbered in the structure's order.", "The listed frequencies are harmonic, at Γ and transverse, with each degenerate set given once, and a negative one is imaginary. Stability away from Γ wasn't calculated.", "The values leave out spin–orbit coupling.", "The remaining notes are on the crystal's structure and ground state.", "The gap in r²SCAN is typically 20 to 30% too narrow, by our tests."], "caution": "The crystal's structure or ground state is in some doubt; see the notes after the results.", "values": {"static_permittivity": null, "electronic_permittivity": 2.78, "ionic_permittivity": null, "refractive_index": 1.67, "principal_refractive_indices": [1.626, 1.683, 1.693], "birefringence": 0.067, "reflectance_below_the_gap": 0.063, "electronic_polarisability_Å3_per_formula_unit": 11.9, "static_permittivity_tensor": null, "electronic_permittivity_tensor": [[2.83, 0, 0], [0, 2.65, 0], [0, 0, 2.87]], "born_charges_e": [{"site": "Rb", "mean": 1.27, "tensor": [[1.34, 0, 0], [0, 1.22, 0.08], [0, 0.04, 1.24]]}, {"site": "Sb", "mean": 5.09, "tensor": [[4.66, 0, 0], [0, 5.52, 0.01], [0, 0.09, 5.09]]}, {"site": "B", "mean": 2.23, "tensor": [[3.02, 0.58, 0.39], [0.19, 0.99, 0.49], [0.37, 1.0, 2.68]]}, {"site": "O1", "mean": -1.58, "tensor": [[-2.74, 0, 0], [0, -0.66, -0.11], [0, -0.23, -1.34]]}, {"site": "O2", "mean": -1.93, "tensor": [[-1.17, 0, 0], [0, -3.38, 0.03], [0, 0, -1.25]]}, {"site": "O3", "mean": -1.93, "tensor": [[-2.55, -0.52, 1.09], [-0.25, -1.15, 0.12], [1.24, 0.41, -2.07]]}, {"site": "O4", "mean": -1.73, "tensor": [[-1.51, -0.09, -0.45], [0.08, -1.19, -0.29], [-0.17, -0.51, -2.48]]}], "infrared_active_frequencies_cm-1": [60, 68, 82, 83, 90, 99, 129, 129, 137, 164, 206, 218, 218, 220, 234, 234, 260, 269, 291, 301, 331, 345, 369, 386, 553, 569, 572, 650, 662, 679, 679, 720, 722, 849, 851, 899, 914, 1061, 1217, 1318, 1336, 1356, 1397, 1499], "permittivity_that_each_adds": null, "other_optical_frequencies_cm-1": [-58, 86, 161, 179, 279, 287, 374, 516, 654, 664, 1069, 1243, 1296], "highest_polar_longitudinal_frequency_cm-1": 1510}, "structure": {"cell": {"a": 7.381, "b": 3.837, "c": 9.429}, "sites": [["Rb", "2a", 0, 0.0619, 0], ["Sb", "2a", 0, 0.3762, 0.4045], ["B", "4b", 0.1698, 0.5181, 0.6858], ["O", "2a", 0, 0.5459, 0.7502], ["O", "2a", 0, 0.8769, 0.4064], ["O", "4b", 0.1852, 0.356, 0.2561], ["O", "4b", 0.1928, 0.3862, 0.5527]], "relaxed_in": "r²SCAN", "starting_structure": "a calculated one from the Materials Cloud three-dimensional crystals database, as copied in the data set Massive Atomic Diversity"}, "ground_state": {"method": "r²SCAN", "program": "dft", "energy_above_hull_meV_per_atom": 25, "magnetic_order": "none"}, "notes_on_the_results": {"notes": ["The static permittivity is too unsure to count as a result. A vibration at Γ is imaginary, at 58i cm⁻¹, so in r²SCAN the crystal would distort, unless zero-point motion or heat holds it. The ions' response holds only at a minimum. Moving the atoms along the vibration at 58i cm⁻¹ would lower the space group to P2_1. As calculated, the static permittivity would be 7.46 along a, 6.66 along b and 7.64 along c, with a mean of 7.25.", "The lowest optical vibration's kinetic energy is 70% O, 16% Rb and 10% B, and the highest one's 67% B and 33% O.", "By site, the lowest vibration's kinetic energy is 52% O3, 16% Rb, 10% B and 10% O1.", "The remaining notes are on the crystal's structure and ground state.", "The crystal lies 25 meV per atom above another structure of this formula, a measured one (COD 7224085) in space group Cc."]}, "run_times": {"this_property": ["r²SCAN DFPT Γ-point phonons, permittivity and Born charges with their ground state (20 atoms, 36 k-points, further k-points of its own for the field's response): 1.8 min on 4 vCPUs (AMD EPYC 9R45)."]}}